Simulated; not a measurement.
{"material": "amorphous Hf₀.₆Sr₀.₄O₁.₆ on 4H-SiC", "family": "amorphous insulators on GaN and silicon carbide", "design": {"channel": "4H-SiC", "host": "Hf", "guest": "Sr", "share": 0.4, "nitrogen": 0}, "what": "band alignment of amorphous Hf₀.₆Sr₀.₄O₁.₆ on 4H-SiC(0001)", "method": "The line-up is the mean of 10 stacks in r²SCAN, and the insulator's edges are the median of 6 vibrating cells in dielectric-dependent PBE0. All were quenched with the learned potential PET-MAD. The channel's edges are HSE06's, with spin–orbit coupling. The code is our DFT code, but for the channel's lattice and spin–orbit shift and the permittivity, which are VASP's. The interfaces are abrupt, with no interlayer. A stack has a gap if r²SCAN gives it over 0.3 eV at its one k-point. The others are averaged in, and the barriers are unsound if they are the majority. The optical permittivity is from r²SCAN in VASP.", "check_against_measurements": {"summary": "Barriers for holes were compared with 18 photoemission values from three groups, mostly of simple oxides on GaN. A change of insulator within one group's values was 0.63 eV off, against 1.03 eV for predicting no change, but among the metal oxides alone it was hardly better than predicting no change. Barriers for electrons failed the same check (1.6 eV off, no better than no change), and oxynitrides, the interface's own dipole and the other properties are unchecked.", "properties": {"barrier for holes": {"bar": "missed, with an error in a change of 0.63 eV, where 0.5 was allowed and predicting no change gives 1.03", "least_change_taken_as_resolved": "0.65 eV"}}, "failed": {"barrier for electrons": "an error in a change of 1.63 eV, against a bar of 0.50 and 1.60 for predicting no change"}}, "known_limit": "Against 12 measured cases on GaN and SiC, ten of this method's conduction edges were within about 0.8 eV, as often high as low. MgO's was about 3 eV too low, and that of an oxide of Al and Ti 1.5 eV too high. So a change in the barrier for electrons between insulators was no better than predicting none.", "caveats": ["By our own rule, a cell is partly crystallised if its cations' strongest Bragg peak is over half a perfect crystal's. Glassy ones have 0.15 to 0.4 of it, and some lie between.", "The hybrid's gaps of these glasses can miss those of real films by about 2 eV either way. Silica's is 9.9 eV against a measured 8.9 (Afanas'ev and Stesmans, 2000), and MgO's barriers on GaN are 2.3 eV for holes and 0.1 for electrons, against a measured 1.2 and 2.8 (Supardan and colleagues, 2019)."], "against_photoemission": "This very pair wasn't compared. In the check's HfO₂ on 4H-SiC, the insulator's conduction edge over the channel's valence edge is 0.23 eV above one group's measured value, and the barrier for holes is 0.57 eV above one group's measured value. This design may miss by another amount.", "percent_of_stacks_with_a_gap": 100.0, "channel_gap_ev": 3.137, "values": {"electron_barrier_ev": 0.236, "hole_barrier_ev": 2.546, "insulator_gap_ev": 5.918, "density_g_cm3": 6.787, "optical_permittivity": 3.455}, "standard_errors_of_sampling": {"electron_barrier_ev": 0.139, "hole_barrier_ev": 0.136, "insulator_gap_ev": 0.108, "density_g_cm3": 0.045, "optical_permittivity": 0.022}, "partly_crystallised_but_counted_with_the_rest": {"stacks": "0 of 10", "cells_of_the_glass": "0 of 6"}, "definitions": "The barrier for holes is the channel's valence edge less the insulator's, and that for electrons is the insulator's conduction edge less the channel's. By our own rule, the glass's valence edge passes over one filled level for every 20 anions, which in oxides usually puts it 0.2 to 0.7 eV under the highest, and with nitrogen can put it further. Its conduction edge passes over up to as many empty levels that are spread over fewer than ten atoms.", "run_times": ["r²SCAN and HSE06 on the channel's crystal in our DFT code (8 atoms): 8 s on 16 vCPUs (Intel Xeon).", "melt, quench and vibrations of the glass with PET-MAD, 6 runs (104 atoms): 1,737 to 2,028 s each on 4 vCPUs (AMD EPYC).", "r²SCAN relaxation of the glass in our DFT code, 6 runs (104 atoms): 332 to 779 s each on 16 vCPUs (Intel Xeon).", "levels of the glass in our DFT code, once with HSE06 and twice with dielectric-dependent PBE0, 6 runs (104 atoms): 710 to 1,059 s each on 16 vCPUs (Intel Xeon).", "melt and quench of the insulator on the channel with PET-MAD, 10 runs (271 atoms): 1,146 to 1,581 s each on 16 vCPUs (AMD EPYC).", "r²SCAN relaxation of the stack in our DFT code, 10 runs (367 atoms): 189 to 1,115 s each on 16 vCPUs (Intel Xeon)."]}